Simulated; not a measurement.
{"formula": "Tl2PbNi2O6", "space_group": "C2/m", "property": "electric field gradients and quadrupole couplings", "method": {"name": "r²SCAN+U (U = 2.4 eV on Ni)", "program": "our DFT code", "known_error": "In our tests on 74 crystals, none a known magnet or with a U, 83 quadrupole couplings lay typically 10% from the measured ones, but small ones can be far off, and in four salts with nearly degenerate d orbitals Fe's Mössbauer splittings were mostly 1.6 to 3 times too large."}, "notes": ["The gradients are for atoms at rest. Vzz is the tensor's principal value of largest size. A coupling is the size of eQVzz/h, for the isotope's tabulated quadrupole moment Q (Stone, IAEA, INDC(NDS)-0833, 2021). A site's number counts its element's sites in the structure's order.", "Spin–orbit coupling is left out, which can move the gradients at and beside Tl and Pb. In our tests it moved some heavy elements' by next to nothing, and Bi's in Bi₂Se₃ by over half.", "The gradient at Ni is less sure than the known error says. In our repeats of gradients over 0.3 × 10²¹ V/m² that passed our other checks, our DFT code's and VASP's sizes differed by over a quarter at 17 of 48 sites of Ni and 12 of 44 of Ir, against 4% of all others.", "We haven't compared a gradient at Tl and Pb with measurement, so the known error doesn't cover it.", "The gradients are those of the magnetic state, whose order, uneven filling of the orbitals or slight distortion can give a site a gradient or an asymmetry that the structure's symmetry forbids. Where it makes a site's atoms differ, the largest is given. An NQR line leaves out the hyperfine field of that order, which would split it.", "The remaining notes are on the crystal's structure and ground state.", "r²SCAN+U can choose the wrong magnetic order, or give one to a crystal that really has none."], "caution": "Some of these results are doubtful; see the notes after them.", "values": {"sites": {"Tl": {"Vzz_1e21_V_per_m2": -14.0, "asymmetry": 0.54}, "Pb": {"Vzz_1e21_V_per_m2": 16.7, "asymmetry": 0.45}, "Ni": {"Vzz_1e21_V_per_m2": 2.59, "asymmetry": 0.13, "isotope": "61Ni", "quadrupole_coupling_size_MHz": 10.1, "highest_NQR_line_MHz": 5.09}, "O1": {"Vzz_1e21_V_per_m2": 1.44, "asymmetry": 0.77, "Vzz_axis": "towards a neighbouring Pb", "isotope": "17O", "quadrupole_coupling_size_MHz": 0.891, "highest_NQR_line_MHz": 0.245}, "O2": {"Vzz_1e21_V_per_m2": 5.97, "asymmetry": 0.62, "Vzz_axis": "towards a neighbouring Pb", "isotope": "17O", "quadrupole_coupling_size_MHz": 3.69, "highest_NQR_line_MHz": 1.04}}}, "structure": {"cell": {"a": 5.487, "b": 9.495, "c": 6.113, "beta": 109.13}, "sites": [["Tl", "4g", 0, 0.171, 0], ["Pb", "2c", 0, 0, 0.5], ["Ni", "4h", 0, 0.3349, 0.5], ["O", "4i", 0.2768, 0, 0.3111], ["O", "8j", 0.2356, 0.1775, 0.6919]], "relaxed_in": "r²SCAN+U (U = 2.4 eV on Ni)", "starting_structure": "a calculated one from the Alexandria database"}, "ground_state": {"method": "r²SCAN+U", "program": "our DFT code", "energy_above_hull_meV_per_atom": 210, "magnetic_order": "ferromagnetic", "kind_of_order_is_decided_in_this_method": false}, "notes_on_the_results": {"notes": ["By Löwdin's projections, O1's p orbital along the axis of Vzz holds 1.61 electrons, and the two across it 1.68 each on average; O2's p orbital along the axis of Vzz holds 1.54 electrons, and the two across it 1.73 each on average. These counts move charge from anions to cations, so they compare only between sites with like neighbours, and to about 0.03 electron. In our tests an imbalance of under 0.2 electron followed the gradient poorly.", "At Tl, Pb and Ni, a coarser mesh of k-points may change the gradient by up to a quarter, or by 0.04 × 10²¹ V/m² where it is small.", "The remaining notes are on the crystal's structure and ground state.", "The magnetic order is undecided, since the lowest states are too close to rank with confidence.", "The electrons with a U may settle in several states, and this is the lowest that a search found in this cell.", "The crystal comes out as a metal with its U, which suits insulators: a U favours moments, and an order of charges or orbitals that would open a gap can be missed."]}, "run_times": {"this_property": ["Our DFT code, r²SCAN+U single point with electric field gradients, 2 runs (11 atoms, spin-polarised): 60 s (648 k-points) and 1.9 min (1,323 k-points) on 16 vCPUs (Intel Xeon).", "Our DFT code, r²SCAN+U single point (11 atoms, 720 k-points, spin-polarised): 88 s on 16 vCPUs (Intel Xeon).", "Together these used 70 vCPU-minutes."]}}